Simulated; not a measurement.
{"formula": "BaZrN2", "space_group": "P4/nmm", "property": "point defect", "of": {"defect": "N vacancy", "site": ["N", "2c", 0.25, 0.25, 0.6755]}, "method": {"name": "HSE06 supercell at one k-point, with the atoms held where r²SCAN left them after a search in PBEsol, and corrected for its size", "program": "VASP 6.6.1, with our DFT code for the band gap and the permittivities, and pydefect 0.10.1 for the correction", "known_error": "Seven anion vacancies' levels were 0.5 eV from measured ones on average."}, "notes": ["Charges from +3 to +1 were calculated, in a supercell of 64 atoms whose images lie 11.8 Å apart. There, at one mean-value k-point, away from Γ, VASP relaxed five defect structures with PBEsol, and then, with r²SCAN, the best at each charge that the defect held. A relaxation stops, often at its first step in the second functional, once it is predicted to gain under 4 meV more in the first or 8 meV in the second, and that gain is counted. One that runs out of steps may have up to 50 meV left. The size correction (after Kumagai and Oba) uses a static permittivity of 22 to 34 by axis. Of two sites it is on the one that is lowest at a charge of +3, by 0.86 eV in PBEsol. Its other charges were started only there, and on another site its levels may differ.", "A shallow level's depth isn't the hybrid's own, since the model takes its mass and permittivity from the study in r²SCAN.", "The remaining notes are on the crystal's structure and ground state.", "The gap in r²SCAN is typically 20 to 30% too narrow, by our tests."], "caution": "Some of these results are doubtful; see the notes after them.", "structure": {"origin_choice": 2, "cell": {"a": 4.17, "c": 8.404}, "sites": [["Ba", "2c", 0.25, 0.25, 0.3481], ["Zr", "2c", 0.25, 0.25, 0.9124], ["N", "2a", 0.75, 0.25, 0], ["N", "2c", 0.25, 0.25, 0.6755]], "relaxed_in": "r²SCAN", "starting_structure": "a calculated one from the Materials Project"}, "values": {"host_band_gap_eV": 2.07, "stable_charges": [2, 1, 0], "further_charges_may_be_stable": true, "transition_levels": [{"charges": "+2/+1", "above_valence_band_eV": 1.08, "below_conduction_band_eV": 0.99}, {"charges": "+1/0", "above_valence_band_eV": 2.07, "below_conduction_band_eV": 0.0, "kind": "shallow donor"}]}, "ground_state": {"method": "r²SCAN", "program": "our DFT code", "energy_above_hull_meV_per_atom": 0, "magnetic_order": "none"}, "notes_on_the_results": {"notes": ["VASP then ran HSE06 on three of the defect's structures and on the perfect cell, with the atoms held. Those are the states that were stable in r²SCAN or might become so, and the hybrid hasn't tested any other charge. The valence-band top is the perfect cell's highest level, moved by r²SCAN's step from its k-point to the true top, and the gap of 2.1 eV is HSE06's by our DFT code.", "As the Fermi level rises through the gap, the defect's charge goes from +2 to +1, then 0. (+2/+1) lies 1.08 eV above the valence-band top and 0.99 eV below the conduction-band bottom. (+1/0) is shallow: no supercell had that charge, and a hydrogen-like model with a calculated band mass of 0.33 free-electron masses binds it by under 0.01 eV. No negative state was found to be stable in the gap.", "Counting from the valence-band top, the study from r²SCAN's energies, in the same gap, has (+2/+1) at 1.18 eV; (+1/0) shallow, under 0.01 eV from the conduction-band bottom by a hydrogen-like model.", "At a charge of +2, with one unpaired electron and 60% of the atoms' spin on one Zr, its nearest Zr (at first 1.99 Å away) moves about 0.1 Å outwards. At a charge of +1, its nearest Zr (at first 1.99 Å away) moves about 0.1 Å outwards.", "At a charge of +3, HSE06 leaves a force of 0.7 eV/Å, net of any in the perfect cell, on an atom of a localised state that misses being stable by 0.45 eV, so that state might gain up to some tenths of an eV by relaxing.", "No run was made at a charge of 0, so a deeper state there isn't ruled out. No run was made at a negative charge, since the search stops where PBEsol shows no level of the defect's own for more electrons, so such a state isn't ruled out. No search was made for a distortion that traps its electron on the host's atoms, and one so light is taken to stay free.", "The remaining notes are on the crystal's structure and ground state.", "Learned potentials relaxed some other structures of this formula and put them higher, and DFT didn't calculate them, so one may still be lower."]}, "run_times": {"this_property": ["Our DFT code, r²SCAN single point (8 atoms, 64 k-points): 3 s on 4 vCPUs (Intel Xeon 6975P-C).", "Our DFT code, HSE06 single point with band energies (8 atoms, 128 k-points, bands at 1 k-point): 24 s on 16 vCPUs (AMD EPYC).", "Our DFT code, r²SCAN single point with band energies (8 atoms, 128 k-points, bands at 4 k-points): 4 s on 4 vCPUs (Intel Xeon 6975P-C).", "Our DFT code, r²SCAN DFPT Γ-point phonons, permittivity and Born charges with their ground state (8 atoms, 144 k-points, further k-points of its own for the field's response): 68 s on 4 vCPUs (Intel Xeon 6975P-C).", "pydefect, finite-size charge corrections, 11 runs: 2 to 3 s each on 4 vCPUs, summing to 26 s.", "Its runs, timed or not, include those on the perfect crystal, and the semilocal search for the defect's structures."]}}